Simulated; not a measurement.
{"formula": "C32H20N4", "space_group": "P-1", "property": "effective masses", "method": {"name": "r²SCAN+rVV10 without spin–orbit coupling or phonons, as the bare bands' conductivity masses, averaged over each edge's carriers at 300 K", "program": "The DFT code and BoltzTraP2 26.3.1", "known_error": "We have no test on crystals of molecules, whose masses depend strongly on the functional, and whose real carriers often hop as small polarons."}, "notes": ["A carrier's mass is the harmonic mean over directions.", "The distance to the next band is the least at one k-point, among the states within 0.1 eV of the edge.", "Values are capped at 50 mₑ. A heavier mass is only rough, and the interpolation's noise can make it far too light.", "Coordinates of k are in the reciprocal axes of the conventional cell."], "caution": "The crystal's structure or ground state is in some doubt; see the notes after the results.", "values": {"electron_mass_mₑ": 2.6, "electron_masses_by_direction_mₑ": {"along [10−1]": 1.1, "at 29° from the normal to the bc plane": 4.8, "normal to the ac plane": "over 50"}, "electron_density_of_states_mass_mₑ": 4.4, "effective_density_of_conduction_states_at_300_K_per_cm3": 2.3e+20, "conduction_bottom_at": "zone-boundary point k = (0.5, 0, 0)", "distance_to_the_next_conduction_band_eV": 0.57, "hole_mass_mₑ": 2.2, "hole_masses_by_direction_mₑ": {"at 12° from a": 0.86, "at 15° from the normal to the ab plane": 4.5, "normal to the ac plane": "over 50"}, "hole_density_of_states_mass_mₑ": 3.4, "effective_density_of_valence_states_at_300_K_per_cm3": 1.6e+20, "valence_top_at": "zone-boundary point k = (0, 0, 0.5)", "distance_to_the_next_valence_band_eV": 0.64}, "structure": {"cell": {"a": 5.939, "b": 9.423, "c": 10.474, "alpha": 96.14, "beta": 99.18, "gamma": 101.2}, "sites": [["C", "2i", 0.0259, 0.3039, 0.1325], ["C", "2i", 0.0582, 0.0733, 0.0085], ["C", "2i", 0.0787, 0.4626, 0.8419], ["C", "2i", 0.1521, 0.603, 0.213], ["C", "2i", 0.1424, 0.6119, 0.8833], ["C", "2i", 0.2128, 0.9489, 0.8642], ["C", "2i", 0.2279, 0.0888, 0.9292], ["C", "2i", 0.2411, 0.8, 0.6566], ["C", "2i", 0.2578, 0.3688, 0.1853], ["C", "2i", 0.2848, 0.1768, 0.536], ["C", "2i", 0.3207, 0.5189, 0.2253], ["C", "2i", 0.3106, 0.0334, 0.3315], ["C", "2i", 0.3387, 0.9114, 0.7624], ["C", "2i", 0.3645, 0.7709, 0.5593], ["C", "2i", 0.4098, 0.1467, 0.4352], ["C", "2i", 0.4357, 0.006, 0.2347], ["H", "2i", 0.0651, 0.7374, 0.6486], ["H", "2i", 0.1369, 0.9686, 0.3278], ["H", "2i", 0.1989, 0.7194, 0.2469], ["H", "2i", 0.2085, 0.3963, 0.8523], ["H", "2i", 0.2853, 0.6859, 0.4778], ["H", "2i", 0.3212, 0.6642, 0.9271], ["H", "2i", 0.3407, 0.1864, 0.9121], ["H", "2i", 0.3852, 0.3009, 0.1988], ["H", "2i", 0.3574, 0.9207, 0.1532], ["H", "2i", 0.5003, 0.5695, 0.2691], ["N", "2i", 0.0376, 0.8498, 0.9034], ["N", "2i", 0.1849, 0.2036, 0.6188]], "relaxed_in": "r²SCAN+rVV10", "starting_structure": "a measured one from the Crystallography Open Database"}, "ground_state": {"method": "r²SCAN+rVV10", "program": "dft", "energy_above_hull_meV_per_atom": 232, "magnetic_order": "none"}, "notes_on_the_results": {"notes": ["Electrons, whose edge lies at the zone-boundary point k = (0.5, 0, 0): 1.06 mₑ along [10−1], 4.77 at 29° from the normal to the bc plane and 380 normal to the ac plane, with a harmonic mean of 2.59. Their density-of-states mass, with all bands and valleys, is 4.38 mₑ. At the edge's own wavevector, the next band lies 0.74 eV higher. Among the states within 0.1 eV of the edge, that vertical distance falls to about 0.57 eV.", "Holes, whose edge lies at the zone-boundary point k = (0, 0, 0.5): 0.86 mₑ at 12° from a, 4.49 at 15° from the normal to the ab plane and 270 normal to the ac plane, with a harmonic mean of 2.17. Their density-of-states mass, with all bands and valleys, is 3.40 mₑ. At the edge's own wavevector, the next band lies 0.87 eV lower. Among the states within 0.1 eV of the edge, that vertical distance falls to about 0.64 eV.", "The remaining notes are on the crystal's structure and ground state.", "In our tests on crystals of molecules, so narrow a gap in r²SCAN+rVV10 was typically 25 to 40% narrower than HSE06's, which may itself be too narrow."]}, "run_times": {"this_property": ["r²SCAN+rVV10 single point with band energies, 5 runs (56 atoms, 16 k-points): from 17 s (bands at 55 k-points) to 42 s (bands at 320 k-points) on 16 vCPUs (AMD EPYC), summing to 2.5 min.", "BoltzTraP2, band interpolation and Boltzmann transport (56 atoms, 2 bands, 576 irreducible k-points): 5 s on 4 vCPUs (AMD EPYC).", "Together these used 41 vCPU-minutes."]}}